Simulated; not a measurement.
{"formula": "NaMg2V3O10", "space_group": "P-1", "property": "relaxed structure and formation energy", "method": {"name": "r²SCAN", "program": "dft", "known_error": "On oxides and halides in our tests, it missed measured formation enthalpies by 0.07 eV per atom and volumes by 1% on average. Its competing phases and elements may have used any of our builds. Put on one zero, their energies agreed within 0.13 meV per atom in nine of ten, but about one magnetic run in fifty ended in another state."}, "notes": ["A learned potential took the relaxation's first steps, and DFT finished it. No distortion of lower symmetry was looked for, except any that an order of spins or orbitals brings, so the crystal may be unstable against one.", "The hull is built from a list of measured and predicted phases of these elements, in the same method. Most of those were relaxed by a learned potential and then loosely by DFT, which in a few left the potential's cell as it was.", "In our tests the cohesive energies of 22 transition metals missed by 0.4 eV per atom on average, and a compound carries its elements' errors in proportion.", "A label such as Mg1 counts that element's sites, in the structure's order.", "The formation energy is relative to bcc Na, hcp Mg, bcc V and O₂ molecules.", "Our list of phases has no other structure of this formula, so none was compared.", "In a chromate or an alkali metal's vanadate, the gap in r²SCAN can be too wide, as four were by 15 to 23% in our tests."], "values": {"formation_energy_eV_per_atom": -2.7, "energy_above_hull_meV_per_atom": 0, "cohesive_energy_eV_per_atom": 5.63, "band_gap_eV": 3.22, "gap_is_direct": false, "least_direct_gap_eV": 3.27, "density_g_per_cm3": 3.18, "volume_Å3_per_atom": 12.53, "magnetic_order": "none", "dimensions_of_bonding": 3, "is_polar": false, "nearest_neighbours_Å": {"V–O": 1.64, "Mg–O": 2.03, "Na–O": 2.39}, "neighbours": {"Na": "6 O at 2.39 to 2.74 Å [1 more O at 3.03 Å]", "Mg1 and Mg2": "6 O at 2.03 to 2.18 Å [MgO₆ octahedron, angles 81 to 102°]", "V1, V2 and V3": "4 O at 1.64 to 1.86 Å [VO₄ tetrahedron, uneven bonds, angles 102 to 114°]", "O1": "1 V at 1.64 Å and 1 Mg at 2.03 Å", "O2, O3 and O8": "1 V at 1.64 to 1.67 Å, 1 Mg at 2.03 to 2.11 Å and 1 Na at 2.39 to 2.46 Å", "O4": "1 V at 1.70 Å, 1 Mg at 2.09 Å and 2 Na at 2.43 and 2.58 Å", "O5, O6 and O7": "1 V at 1.69 to 1.71 Å and 2 Mg at 2.08 to 2.18 Å", "O9": "2 V at 1.81 and 1.86 Å (124° apart) and 1 Mg at 2.18 Å", "O10": "2 V at 1.75 and 1.80 Å (128° apart) and 1 Na at 2.74 Å"}, "shortest_distances_of_other_pairs_Å": {"Mg–Mg": 3.15, "V–V": 3.2, "Mg–V": 3.27, "Na–V": 3.28, "Na–Mg": 3.45, "Na–Na": 3.5}, "lowest_mixture_of_other_formulas": [{"formula": "Mg2V2O7", "space_group": "P2_1/c", "share_of_atoms": 0.688, "formation_energy_eV_per_atom": -2.782, "structure_is_from": "the Materials Project"}, {"formula": "NaVO3", "space_group": "C2/c", "share_of_atoms": 0.312, "formation_energy_eV_per_atom": -2.502, "structure_is_from": "the Materials Project"}], "energy_above_that_mixture_meV_per_atom": -5}, "measured": ["Measured at an unlisted temperature: a = 6.737 Å, b = 6.755 Å, c = 9.622 Å, α = 104.33°, β = 100.60° and γ = 101.70° (Ayed and Haddad, Acta Crystallographica E, 2008; COD 2217729). The relaxed volume is 0.4% smaller. In the measured cell, the relaxed fractional coordinates put every atom within 0.06 Å of its measured place.", "Measured: volume 12.58 Å³/atom (293 K, diffraction)."], "structure": {"cell": {"a": 6.735, "b": 6.76, "c": 9.597, "alpha": 104.83, "beta": 100.33, "gamma": 101.78}, "sites": [["Na", "2i", 0.1447, 0.0206, 0.3678], ["Mg", "2i", 0.2559, 0.4302, 0.7049], ["Mg", "2i", 0.2915, 0.8159, 0.9819], ["V", "2i", 0.2685, 0.3375, 0.0455], ["V", "2i", 0.2729, 0.5727, 0.3861], ["V", "2i", 0.3866, 0.9508, 0.6906], ["O", "2i", 0.0224, 0.2406, 0.0411], ["O", "2i", 0.0582, 0.6345, 0.322], ["O", "2i", 0.2231, 0.3963, 0.4764], ["O", "2i", 0.2267, 0.105, 0.6531], ["O", "2i", 0.2734, 0.7568, 0.7558], ["O", "2i", 0.2871, 0.4964, 0.9333], ["O", "2i", 0.371, 0.1318, 0.9871], ["O", "2i", 0.372, 0.9117, 0.2094], ["O", "2i", 0.4038, 0.481, 0.2429], ["O", "2i", 0.4339, 0.8068, 0.5189]], "relaxed_in": "r²SCAN", "before_relaxation": {"source": "a measured one from the Crystallography Open Database", "space_group": "P-1", "cell": {"a": 6.737, "b": 6.755, "c": 9.622, "alpha": 104.33, "beta": 100.6, "gamma": 101.7}, "sites": [["Na", "2i", 0.1408, 0.0239, 0.364], ["Mg", "2i", 0.2602, 0.4331, 0.7069], ["Mg", "2i", 0.2928, 0.8159, 0.9818], ["V", "2i", 0.2657, 0.3368, 0.0476], ["V", "2i", 0.2724, 0.5739, 0.3867], ["V", "2i", 0.3881, 0.9518, 0.6909], ["O", "2i", 0.0192, 0.2374, 0.0409], ["O", "2i", 0.0563, 0.6307, 0.3187], ["O", "2i", 0.2203, 0.3994, 0.4778], ["O", "2i", 0.231, 0.109, 0.6576], ["O", "2i", 0.2723, 0.7617, 0.7598], ["O", "2i", 0.2849, 0.5009, 0.9373], ["O", "2i", 0.3708, 0.1322, 0.9914], ["O", "2i", 0.3729, 0.9086, 0.2063], ["O", "2i", 0.4028, 0.4778, 0.243], ["O", "2i", 0.4323, 0.807, 0.5197]]}}, "notes_on_the_results": {"notes": ["Through its 6 O, Na shares edges with 1 Na, 2 Mg and 1 V, and corners with 1 Mg and 5 V. Through its 6 O, Mg1 shares edges with 2 Na and 1 Mg, and corners with 7 V. Through its 6 O, Mg2 shares edges with 2 Mg, and corners with 1 Na and 6 V. Through its 4 O, V1 shares corners with 6 Mg and 1 V (V–O–V 124°). Through its 4 O, V2 shares corners with 3 Na, 3 Mg and 2 V (V–O–V 124 to 128°). Through its 4 O, V3 shares an edge with 1 Na, and corners with 2 Na, 4 Mg and 1 V (V–O–V 128°).", "The relaxed crystal is itself among the listed phases, one from the Materials Project, and the Materials Project or the COD lists a sample in its space group.", "No moments survive from a start with parallel spins.", "The band gap is indirect, from the zone-boundary point k = (0.5, −0.5, 0.5) to the zone-boundary point k = (0, 0.5, −0.5). The least direct gap lies at the zone-boundary point k = (0.5, −0.5, 0). Here k is in the reciprocal axes of the conventional cell."]}, "run_times": {"relaxation_and_ground_state": ["The learned potential PET-OMat, first guess at the structure, which DFT may not use (32 atoms): 19 s on 4 vCPUs (AMD EPYC).", "r²SCAN single point, 2 runs (32 atoms): 14 s (30 k-points, spin-polarised) and 21 s (120 k-points) on 16 vCPUs (AMD EPYC).", "r²SCAN relaxation (32 atoms, 30 k-points, 7 steps): 17 s on 16 vCPUs (AMD EPYC).", "r²SCAN single point with band energies, 2 runs (32 atoms, 30 k-points): 15 s (bands at 60 k-points) and 23 s (bands at 115 k-points) on 16 vCPUs (AMD EPYC).", "Together these used 25 vCPU-minutes."]}}